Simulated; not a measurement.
{"formula": "BaHgPdF6", "space_group": "C2", "property": "effective masses", "method": {"name": "r²SCAN without spin–orbit coupling or phonons, as the bare bands' conductivity masses, averaged over each edge's carriers at 300 K", "program": "The DFT code and BoltzTraP2 26.3.1", "known_error": "We have no test on the edges of a gap that may lie between d levels, whose masses depend strongly on the functional."}, "notes": ["A carrier's mass is the harmonic mean over directions.", "The distance to the next band is the least at one k-point, among the states within 0.1 eV of the edge.", "Spin–orbit coupling on its heavy atoms can change the masses markedly.", "Coordinates of k are in the reciprocal axes of the conventional cell.", "The remaining notes are on the crystal's structure and ground state.", "In our tests on compounds of Rh, Ir, Pd, Pt or Au with oxygen or a halogen, the gap in r²SCAN was typically 30 to 50% narrower than HSE06's, which may itself be too wide."], "values": {"electron_mass_mₑ": 2.3, "electron_masses_by_direction_mₑ": {"at 15° from the normal to the bc plane": 1.8, "at 15° from c": 2.3, "along b": 3.0}, "electron_density_of_states_mass_mₑ": 3.4, "effective_density_of_conduction_states_at_300_K_per_cm3": 1.6e+20, "conduction_bottom_at": "near k = (0, 0.38, 0.5)", "distance_to_the_next_conduction_band_eV": 0.67, "hole_mass_mₑ": 1.4, "hole_masses_by_direction_mₑ": {"along b": 0.48, "normal to the ab plane": 12, "along a": "over 50"}, "hole_density_of_states_mass_mₑ": 5.4, "effective_density_of_valence_states_at_300_K_per_cm3": 3.1e+20, "valence_top_at": "Γ", "distance_to_the_next_valence_band_eV": 0.2}, "structure": {"cell": {"a": 8.087, "b": 5.692, "c": 7.687, "beta": 120.31}, "sites": [["Ba", "2a", 0, 0, 0], ["Hg", "2b", 0, 0.2996, 0.5], ["Pd", "2b", 0, 0.8005, 0.5], ["F", "4c", 0.126, 0.2969, 0.8115], ["F", "4c", 0.1521, 0.8063, 0.368], ["F", "4c", 0.2263, 0.8004, 0.7675]], "relaxed_in": "r²SCAN", "starting_structure": "a calculated one from the Alexandria database"}, "ground_state": {"method": "r²SCAN", "program": "dft", "energy_above_hull_meV_per_atom": 29, "magnetic_order": "none"}, "notes_on_the_results": {"notes": ["The remaining notes are on the crystal's structure and ground state.", "The crystal's relaxation began in space group P1 with 9 atoms in the primitive cell, and ended within 0.03 Å of the higher symmetry of space group C2."]}, "run_times": {"this_property": ["r²SCAN single point with band energies, 5 runs (9 atoms, 75 k-points): from 8 s (bands at 320 k-points) to 15 s (bands at 218 k-points) on 16 vCPUs, summing to 62 s.", "r²SCAN single point with band energies (9 atoms, 75 k-points, bands at 1 k-point): 20 s on 4 vCPUs (Intel Xeon).", "BoltzTraP2, band interpolation and Boltzmann transport (9 atoms, 4 bands, 754 irreducible k-points): 19 s on 4 vCPUs (AMD EPYC).", "Together these used 19 vCPU-minutes."]}}